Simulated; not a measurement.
{"formula": "Cs2P3Se6", "space_group": "P2_1/c", "property": "Bader charges", "method": {"name": "r²SCAN+rVV10, with Bader's analysis of the density", "program": "our DFT code", "known_error": "In our tests on over 100 crystals, our DFT code's and VASP's mean charges of an element differed by 0.01 e in the median, and by about 0.3 e at most, in perchlorates, where our DFT code's match a calculation with all the electrons."}, "notes": ["Sites are numbered by element in the order of the structure's list, and are given only where an element's atoms differ by 0.05 e or more.", "A Bader charge is not an oxidation state: in a salt it's usually smaller, and in an alloy it also counts how the atoms share the space.", "Our own script averages the atoms' charges, and gives any maximum of the density on a bond between two like atoms of a non-metal or metalloid to those atoms.", "The remaining notes are on the crystal's structure and ground state.", "The gap in r²SCAN+rVV10 is typically 20 to 30% too narrow, by our tests."], "structure": {"cell": {"a": 10.903, "b": 10.611, "c": 15.117, "beta": 126.82}, "sites": [["Cs", "4e", 0.1538, 0.5016, 0.1781], ["Cs", "4e", 0.2567, 0.5005, 0.7461], ["P", "4e", 0.1355, 0.701, 0.4419], ["P", "4e", 0.3527, 0.6815, 0.0572], ["P", "4e", 0.4953, 0.5492, 0.5631], ["Se", "4e", 0.0022, 0.2126, 1.0006], ["Se", "4e", 0.0257, 0.7482, 0.2724], ["Se", "4e", 0.2419, 0.5003, 0.4821], ["Se", "4e", 0.2973, 0.0114, 0.5097], ["Se", "4e", 0.4621, 0.7354, 0.2249], ["Se", "4e", 0.4863, 0.7444, 0.4948]], "relaxed_in": "r²SCAN+rVV10", "starting_structure": "a measured one from the Crystallography Open Database"}, "values": {"mean_charges_e": {"Cs": 0.81, "P": 0.36, "Se": -0.45}, "charges_of_unlike_sites_e": {"P1": 0.43, "P2": 0.43, "P3": 0.22, "Se1": -0.54, "Se2": -0.54, "Se3": -0.32, "Se4": -0.51, "Se5": -0.5, "Se6": -0.29}, "mean_basin_volumes_Å3": {"Cs": 38.0, "P": 17.1, "Se": 36.9}}, "ground_state": {"method": "r²SCAN+rVV10", "program": "our DFT code", "energy_above_hull_meV_per_atom": 0, "magnetic_order": "none"}, "run_times": {"this_property": ["Our DFT code, r²SCAN+rVV10 single point with Bader charges (44 atoms, 36 k-points): 61 s on 16 vCPUs (AMD EPYC)."]}}